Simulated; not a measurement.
{"formula": "BN", "space_group": "F-43m", "property": "a dopant's or impurity's charge states, levels and formation energy", "of": {"defect": "interstitial Zn"}, "series": ["Guests between the atoms in BN (F-43m)", "Zn between the atoms in different crystals"], "results": {"r²SCAN": {"method": {"name": "r²SCAN supercell at one k-point, searched from several starting structures in PBEsol, corrected for its size, and set against HSE06's band edges, with the energies of the states that are stable or nearly so from a larger supercell of 280 atoms", "program": "VASP 6.6.1 for the supercells and the alignment of the band edges, and our DFT code for the host's permittivities, gap in HSE06 and competing phases, with our own scripts for the search, the relaxations and the size correction", "known_error": "As it's run here, against 10 measured levels of interstitials (all in Si or Ge), this method was 0.08 eV off on average, or 7% of the gap (18% at worst), where guessing mid-gap is 27% off. Any that it didn't find in the gap (2) count as at its edge. That passed our mark. The tests of the method as it's run here weren't blind: the calculation, and our rules for which values count, were refined after results on those cases had been seen, though nothing was fitted to them. Formation energies were checked only for 8 interstitial 3d metals in Si, and were 0.43 eV (16%) from measured ones on average, and mostly too low.", "formation_energies": "They are VASP's, all lowered by 0.24 eV, which is our DFT code's difference from it on single points at a charge of 0, each with its own elements. That is because VASP's PAW files here are lighter."}, "values": {"host_band_gap_in_HSE06_eV": 5.79, "stable_charges": [2, 0, -2], "further_charges_may_be_stable": true, "transition_levels": [{"charges": "+2/0", "above_valence_band_eV": 2.71, "below_conduction_band_eV": 3.08}, {"charges": "0/-2", "above_valence_band_eV": 5.16, "below_conduction_band_eV": 0.63}], "formation_energy_with_fermi_level_at_valence_band_top_eV": {"+2": 8.82, "+1": 12.32, "0": 14.23, "-1": 19.39, "-2": 24.54}, "formation_energy_with_fermi_level_in_mid_gap_eV": 14.23, "growth_for_these_energies": {"favours_the_defect": "most", "chemical_potentials_from_elements_at_0_K_eV": {"Zn": 0.0}, "in_equilibrium_with": ["elemental Zn"]}}, "bader_charges": {"method": "Bader's partition of r²SCAN's density in our DFT code, on VASP's structures and spins, in units of e. They are usually much smaller than formal charges.", "doubt": "For this defect, or for many in silicon, our DFT code warned of the partition, or left some electrons in basins without a nucleus. So all these charges may be far off.", "by_the_cell's_charge": {"+2": {"guest": 1.16, "nearest_neighbours": [{"element": "B", "count": 1, "mean_charge": 2.3, "in_the_perfect_crystal": 2.26}, {"element": "N", "count": 4, "mean_charge": -2.21, "in_the_perfect_crystal": -2.26}]}, "0": {"guest": 1.13, "nearest_neighbours": [{"element": "N", "count": 4, "mean_charge": -2.19, "in_the_perfect_crystal": -2.26}]}, "−2": {"guest": 1.13, "nearest_neighbours": [{"element": "N", "count": 4, "mean_charge": -2.2, "in_the_perfect_crystal": -2.26}]}}}, "second_code": {"method": "Our DFT code repeated the stable states in r²SCAN as single points on VASP's structures and spins, with its own PAW files and its own energies of the elements. It then searched each for a lower electronic state, with the spin free and the atoms held. The structures, the band edges, any change in a larger supercell and any hydrogen-like estimate are taken from the first calculation, so those aren't checked.", "levels_above_valence_band": {"(+2/0)": {"VASP_eV": 2.71, "dft_eV": 2.71, "difference_as_percent_of_the_gap": 0.1}, "(0/−2)": {"VASP_eV": 5.16, "dft_eV": 5.13, "difference_as_percent_of_the_gap": -0.5}}, "formation_energy_from_the_elements_in_mid_gap": {"VASP_eV": 14.47, "dft_eV": 14.23, "difference_as_percent": -1.6}, "search_by_charge": {"+2": "It found no state more than 0.05 eV lower.", "0": "It found no state more than 0.05 eV lower.", "−2": "It found no state more than 0.05 eV lower."}}, "g0w0": {"method": "Our DFT code ran G₀W₀ from r²SCAN, without spin–orbit coupling, on the host's own cell, with a k-mesh of 6×6×6, and on the defect's closed shells, with the supercell's 128 sites and one k-point. A closed shell's quasiparticle gives the level with the atoms held, and our own code corrects that for the cell's size, taking its charge as a point. VASP's energy of the relaxation that follows is added where an electron leaves, and subtracted where one arrives. A level that takes several electrons at once is the mean of its steps. These levels weren't converged in the cell's size or checked against measurements, and a d or f level can depend strongly on the functional from which G₀W₀ starts.", "host's_gap_eV": 6.64, "levels": {"(+2/0)": {"r²SCAN's_level_as_percent_of_HSE06's_gap": 47, "G₀W₀'s_level_above_its_valence_band_eV": 2.95, "as_percent_of_its_gap": 44, "steps": [{"from_charge": 2, "to_charge": 1, "G₀W₀'s_level_with_the_atoms_held_eV": 5.95, "r²SCAN's_relaxation_energy_eV": 1.98, "doubt": "Relaxed from its copy nearest the initial structure, the final state lies 0.07 eV higher in this supercell, so the relaxation energy is unsure by at least that difference.", "change_in_a_larger_supercell_eV": -0.02}, {"from_charge": 0, "to_charge": 1, "G₀W₀'s_level_with_the_atoms_held_eV": 1.25, "r²SCAN's_relaxation_energy_eV": 1.05, "doubt": "Relaxed from its copy nearest the initial structure, the final state lies 0.07 eV higher in this supercell, so the relaxation energy is unsure by at least that difference.", "change_in_a_larger_supercell_eV": -0.34}]}, "(0/−2)": {"r²SCAN's_level_as_percent_of_HSE06's_gap": 89, "G₀W₀'s_level_above_its_valence_band_eV": 5.55, "as_percent_of_its_gap": 84, "steps": [{"from_charge": 0, "to_charge": -1, "G₀W₀'s_level_with_the_atoms_held_eV": 6.12, "r²SCAN's_relaxation_energy_eV": 0.53, "change_in_a_larger_supercell_eV": 0.05}, {"from_charge": -2, "to_charge": -1, "G₀W₀'s_level_with_the_atoms_held_eV": 3.92, "r²SCAN's_relaxation_energy_eV": 1.69, "change_in_a_larger_supercell_eV": -0.15}]}}}}, "HSE06": {"method": {"name": "HSE06 supercell at one k-point, with the atoms relaxed from where r²SCAN left them after a search in PBEsol, and corrected for its size, with r²SCAN's changes of energy in a larger supercell of 280 atoms", "program": "Our DFT code, after the semilocal runs in VASP 6.6.1, with our own scripts for the search, the relaxations and the size correction", "known_error": "As it's run here, against 9 measured levels of interstitials (all in Si or Ge), this method was 0.13 eV off on average, or 12% of the gap (28% at worst), where guessing mid-gap is 26% off. Any that it didn't find in the gap (2) count as at its edge. That missed our pass mark, since it lacked over a fifth of the levels. It gave no value for 1 more. The tests of the method as it's run here weren't blind: the calculation, and our rules for which values count, were refined after results on those cases had been seen, though nothing was fitted to them."}, "values": {"host_band_gap_eV": 5.79, "stable_charges": [2, 0, -2], "further_charges_may_be_stable": true, "transition_levels": [{"charges": "+2/0", "above_valence_band_eV": 2.62, "below_conduction_band_eV": 3.17}, {"charges": "0/-2", "above_valence_band_eV": 5.02, "below_conduction_band_eV": 0.77}]}}, "DD-RSH-CAM": {"method": {"name": "DD-RSH-CAM supercell at one k-point, with the atoms relaxed from where r²SCAN left them after a search in PBEsol, and corrected for its size, with r²SCAN's changes of energy in a larger supercell of 280 atoms", "program": "Our DFT code, after the semilocal runs in VASP 6.6.1, with our own scripts for the search, the relaxations and the size correction", "known_error": "As it's run here, against 9 measured levels of interstitials (all in Si or Ge), this method was 0.23 eV off on average, or 20% of the gap (54% at worst), and mostly too high, where guessing mid-gap is 26% off. Any that it didn't find in the gap (2) count as at its edge. That missed our pass mark, since it lacked over a fifth of the levels. It gave no value for 1 more. The tests of the method as it's run here weren't blind: the calculation, and our rules for which values count, were refined after results on those cases had been seen, though nothing was fitted to them."}, "values": {"host_band_gap_eV": 6.54, "stable_charges": [2, 0, -2], "further_charges_may_be_stable": true, "transition_levels": [{"charges": "+2/0", "above_valence_band_eV": 3.08, "below_conduction_band_eV": 3.46}, {"charges": "0/-2", "above_valence_band_eV": 5.51, "below_conduction_band_eV": 1.03}]}}}, "agreement": "The functionals r²SCAN, HSE06 and DD-RSH-CAM agree that this defect can turn positive (a donor level) or negative (an acceptor level), and that it is stable at a charge of +2, 0 and −2. A level counts here however deep it is, and needn't dope the crystal. Further charges may be stable in each. Of the levels that can be compared, (0/−2) differs most: r²SCAN, HSE06 and DD-RSH-CAM put it 89%, 87% and 84% of the way up their gaps, and differ by 5% of the gap. These results aren't independent: the hybrids start from r²SCAN's structures and spins, or from each other's, and try no other charge, and r²SCAN takes HSE06's band edges.", "formation_energy_from_the_elements_in_mid_gap": {"about": "The guest comes from its element at 0 K, and any atom that it replaces returns to its own, so no compound limits their chemical potentials. The Fermi level is in the middle of HSE06's gap, and each method has its own lowest charge there. The elements have r²SCAN's structures and magnetic orders in each method, but for weak moments and moves worth under 0.05 eV, and any change that r²SCAN found in a larger supercell is added in each. Unless it's noted otherwise, the r²SCAN and rev-vdW-DF2 values are VASP's, shifted by our DFT code's difference from it on single points in r²SCAN. The HSE06 value comes from the same code and supercells as its levels, with no dispersion forces. The rev-vdW-DF2 value comes from single points in VASP on r²SCAN's structures and spins, at each charge within 0.5 eV of the lowest in r²SCAN. HSE06's and rev-vdW-DF2's formation energies haven't been checked against measurements. The shift of VASP's values is 0.24 eV downwards.", "r²SCAN": {"program": "VASP, shifted towards our DFT code", "charge": 0, "energy_eV": 14.23}, "HSE06": {"program": "our DFT code", "charge": 0, "energy_eV": 14.19, "by_charge_with_fermi_level_at_valence_band_top_eV": {"+2": 8.96, "0": 14.19, "−2": 24.23}}, "rev-vdW-DF2": {"program": "VASP, shifted towards our DFT code", "charge": 0, "energy_eV": 14.23}, "agreement": {"on_the_sign": "they agree", "spread_eV": 0.04, "spread_as_percent_of_the_mean_size": 0}}, "explaining_quantities": {"about": "These are for the first supercell, and the charges that came out stable, except those whose energy is only an estimate. Each functional relaxes from the last one's structure, and stops once it's predicted to gain under 8 meV more (16 in r²SCAN, after its first step), so distances may be a few hundredths of an Å off its own minimum, or still the last one's. One k-point can split bonds that should be equal, by as much as 6% for a soft centre in a narrow gap, and so a splitting of that size doesn't show a real distortion. A guest's move off its site may be false too. Orbitals are Kohn–Sham ones at the supercell's one k-point, which misses the band edges, and count from that functional's own valence-band top with no correction for the cell's charge, so they aren't transition levels. The nearest atoms needn't all be bonded.", "host_band_edges_on_r²SCAN's_structure_with_the_mean_potentials_aligned": {"r²SCAN": {"valence_band_top_eV": 0.0, "conduction_band_bottom_eV": 4.98}, "HSE06": {"valence_band_top_eV": -0.7, "conduction_band_bottom_eV": 5.09}}, "host_static_permittivity_in_r²SCAN_principal_values": [6.9, 6.9, 6.9], "r²SCAN": {"moments_and_shares": "within VASP's atomic spheres", "by_charge": {"+2": {"nearest_atoms_Å": {"N": [1.74, 1.74, 1.91, 1.91], "B": [2.01]}, "largest_move_of_a_host_atom_Å": 1.77, "the_cell's_moment_μB": 0, "highest_filled_orbital": {"eV": -0.01, "percent_on_the_guest": 13}, "lowest_empty_orbital": {"eV": 5.36, "percent_on_the_guest": 3}}, "0": {"nearest_atoms_Å": {"N": [1.81, 1.81, 1.83, 1.83]}, "largest_move_of_a_host_atom_Å": 2.78, "the_cell's_moment_μB": 0, "highest_filled_orbital": {"eV": 1.31, "percent_on_the_guest": 5}, "lowest_empty_orbital": {"eV": 4.5, "percent_on_the_guest": 8}}, "-2": {"nearest_atoms_Å": {"N": [1.81, 1.82, 1.82, 1.85]}, "largest_move_of_a_host_atom_Å": 2.71, "the_cell's_moment_μB": 0, "highest_filled_orbital": {"eV": 2.66, "percent_on_the_guest": 3}, "lowest_empty_orbital": {"eV": 4.84, "percent_on_the_guest": 9}}}}, "HSE06": {"moments_and_shares": "Hirshfeld's and Voronoi's, in our DFT code", "by_charge": {"+2": {"nearest_atoms_Å": {"N": [1.74, 1.74, 1.92, 1.92], "B": [2.03]}, "largest_move_of_a_host_atom_Å": 1.77, "the_cell's_moment_μB": 0, "highest_filled_orbital": {"eV": -0.09, "percent_on_the_guest": 6}, "lowest_empty_orbital": {"eV": 6.2, "percent_on_the_guest": 2}}, "0": {"nearest_atoms_Å": {"N": [1.82, 1.82, 1.83, 1.83]}, "largest_move_of_a_host_atom_Å": 2.78, "the_cell's_moment_μB": 0, "highest_filled_orbital": {"eV": 1.28, "percent_on_the_guest": 3}, "lowest_empty_orbital": {"eV": 5.35, "percent_on_the_guest": 4}}, "-2": {"nearest_atoms_Å": {"N": [1.82, 1.82, 1.83, 1.85]}, "largest_move_of_a_host_atom_Å": 2.71, "the_cell's_moment_μB": 0, "highest_filled_orbital": {"eV": 2.77, "percent_on_the_guest": 1}, "lowest_empty_orbital": {"eV": 5.7, "percent_on_the_guest": 5}}}}, "DD-RSH-CAM": {"moments_and_shares": "Hirshfeld's and Voronoi's, in our DFT code", "by_charge": {"+2": {"nearest_atoms_Å": {"N": [1.74, 1.74, 1.92, 1.92], "B": [2.04]}, "largest_move_of_a_host_atom_Å": 1.77, "the_cell's_moment_μB": 0, "highest_filled_orbital": {"eV": -0.12, "percent_on_the_guest": 5}, "lowest_empty_orbital": {"eV": 6.99, "percent_on_the_guest": 1}}, "0": {"nearest_atoms_Å": {"N": [1.82, 1.82, 1.83, 1.84]}, "largest_move_of_a_host_atom_Å": 2.78, "the_cell's_moment_μB": 0, "highest_filled_orbital": {"eV": 1.28, "percent_on_the_guest": 2}, "lowest_empty_orbital": {"eV": 6.19, "percent_on_the_guest": 3}}, "-2": {"nearest_atoms_Å": {"N": [1.82, 1.83, 1.83, 1.85]}, "largest_move_of_a_host_atom_Å": 2.71, "the_cell's_moment_μB": 0, "highest_filled_orbital": {"eV": 2.82, "percent_on_the_guest": 1}, "lowest_empty_orbital": {"eV": 6.54, "percent_on_the_guest": 4}}}}}, "structure": {"host": {"relaxed_in": "r²SCAN", "relaxed_by": "our DFT code", "cell": {"a": 3.61}, "sites": [["B", "4a", 0, 0, 0], ["N", "4c", 0.25, 0.25, 0.25]], "starting_structure": "a measured one from the Crystallography Open Database"}, "defect_in_r²SCAN": {"supercell_vectors_Å": [[-7.219, 0.0, 7.219], [0.0, 7.219, 7.219], [-7.219, 7.219, 0.0]], "the_16_nearest_atoms_from_the_guest_by_charge_Å": {"+2": [["N", -0.82, 1.08, -1.08], ["N", -0.82, -1.08, 1.09], ["N", 1.33, -0.97, -0.96], ["N", 1.33, 0.97, 0.98], ["B", 2.01, 0.0, 0.0], ["B", -1.61, 0.04, -1.84], ["B", -1.61, 1.84, -0.03], ["B", -1.61, -1.85, 0.05], ["B", -1.61, -0.04, 1.85], ["B", 0.21, -1.84, -1.83], ["B", 0.21, 1.84, -1.84], ["B", 0.21, 1.84, 1.84], ["B", 0.21, -1.85, 1.85], ["N", -2.46, -0.9, -0.89], ["N", -2.46, 0.89, 0.9], ["B", 2.08, -0.03, -1.96]], "0": [["N", -1.07, -0.97, 1.1], ["N", -1.07, 1.1, -0.96], ["N", 1.28, -0.91, -0.92], ["N", 1.0, 1.08, 1.08], ["B", -0.7, -1.69, -1.65], ["B", -0.05, 1.9, -1.74], ["B", -0.05, -1.74, 1.89], ["B", 1.92, -1.76, 0.1], ["B", 1.93, 0.11, -1.76], ["B", 1.8, 1.9, 0.1], ["B", 1.8, 0.1, 1.9], ["B", -1.95, 0.17, -1.75], ["B", -1.96, -1.75, 0.18], ["B", -1.84, 1.9, 0.06], ["B", -1.84, 0.06, 1.9], ["B", 0.71, -1.82, -1.81]], "-2": [["N", 1.35, -0.85, -0.86], ["N", -1.09, -0.95, 1.1], ["N", -1.09, 1.11, -0.95], ["N", 0.99, 1.11, 1.11], ["B", -0.69, -1.63, -1.68], ["B", 0.71, -1.98, -1.48], ["B", -0.06, -1.74, 1.89], ["B", -0.07, 1.91, -1.73], ["B", 1.91, 0.12, -1.74], ["B", 1.95, -1.69, 0.13], ["B", 1.79, 1.91, 0.12], ["B", -1.97, 0.18, -1.73], ["B", 1.79, 0.13, 1.92], ["B", -1.98, -1.75, 0.18], ["B", -1.86, 0.06, 1.9], ["B", -1.86, 1.91, 0.07]]}}}, "notes": {"on all the methods": ["Charges from +2 to −2 were calculated, in a supercell of 128 atoms whose images lie 10.2 Å apart. There, at one mean-value k-point, away from Γ, VASP relaxed 83 defect structures with PBEsol, and then, with r²SCAN, the best at each charge that the defect held. A relaxation stops, often at its first step in the second functional, once it is predicted to gain under 4 meV more in the first or 8 meV in the second (16 after its first step), and that gain is counted. One that runs out of steps may have up to 50 meV left. The size correction (after Kumagai and Oba) uses a static permittivity of 6.9. Of the structures in PBEsol, 48 began from random places, at charges of +2, +1, 0 and −1. Where PBEsol left other forms near the best there, the lowest few were relaxed in r²SCAN too. Last, five in PBEsol began from the best structure of a nearby charge, which led to a lower state at a charge of 0. That stage, with its finds carried to nearby charges, lowered the first supercell's own state by 1.52 eV at +2, 1.06 eV at +1, 1.23 eV at 0, 1.42 eV at −1 and 2.76 eV at −2.", "Only its likeliest places and some random ones were calculated, so a lower one may have been missed.", "A guest that takes a host atom's site, and leaves that atom between the others, can count as this defect too, but the search often misses such forms. The values aren't compared with those of the two as separate defects, which may cost less.", "At a charge of +2, 0 and −2 it has in effect taken one B's site in the first supercell, so the atom without a site is the host's.", "At a charge of 0, −1 and −2 the larger supercell changed the energy by far more than is usual, so the two cells may have relaxed to different structures, and the energies and levels there are less sure.", "Only the nearest neighbours are listed, so longer bonds may be left out.", "Every value leaves out spin–orbit coupling, which in r²SCAN hardly changes the host's gap.", "The host was relaxed with its symmetry kept. On a coarser k-mesh that both codes took, VASP's gap with the supercell's PAW files differs from our DFT code's in HSE06 by −0.008 eV (−0.1%), and in DD-RSH-CAM by −0.005 eV (−0.1%).", "DD-RSH-CAM's share of exact exchange comes from the electronic permittivity in r²SCAN, and wasn't made self-consistent. Fitted to the screening in the random-phase approximation on r²SCAN's bands, its inverse range is 1.65 Å⁻¹.", "The search can still miss a lower structure. In 91 settled defects of a random sample, twelve further random starting structures at each charge that they held lowered the least energy at some Fermi level by over 0.1 eV in 11, in r²SCAN's first supercell. The median of those falls was 0.4 eV (17% of the gap), and the largest 1.9 eV. Counting unstable charges too, 27 of 424 states fell by over 0.1 eV. This record's values include no such further random structures.", "To scale any error here, 0.1 eV is 1.7% of this crystal's gap in HSE06. The tests and other runs of ours that the methods' notes cite mostly used earlier builds of the programs."], "on r²SCAN": ["Aligned by the mean electrostatic potential, HSE06's valence-band top lies 0.70 eV below r²SCAN's, and its conduction-band bottom 0.11 eV above r²SCAN's, whose gap is 4.98 eV with the supercell's settings. Unless it is said below, a deep level stays put while those edges move, so its depth changes by that edge's shift.", "With r²SCAN, VASP also relaxed the states that are stable or nearly so in a larger supercell, of 280 atoms whose images lie 13.0 Å apart, and corrected them likewise. That changed their energies by −0.22 eV at +2, −0.25 eV at +1, −0.59 eV at 0, −0.54 eV at −1 and −0.69 eV at −2. The results include those changes, while the structures and the relaxation that follows a capture are the first cell's. Any other charge takes the change of the nearest one that was repeated. Counting from the valence-band top, the first cell alone gave (+2/0) at 2.89 eV; (0/−1) at 5.11 eV; (−1/−2) at 5.30 eV. A still larger cell might move (+2/0) and the formation energy by up to as much again, either way.", "The level (+2/0) takes more than one electron at once (negative U), and there the charge +1 lies 0.80 eV higher. The level (0/−2) takes more than one electron at once, but there the charge −1 lies 0.00 eV higher, so near that a negative U isn't shown.", "At a charge of +2, it has 4 N at 1.74 to 1.91 Å and 1 B at 2.01 Å, and one B atom has moved 1.8 Å away from it. At a charge of 0, it has 4 N at 1.82 Å, and one B atom has moved 2.8 Å away from it. At a charge of −2, it has 4 N at 1.81 to 1.85 Å, and one B atom has moved 2.7 Å away from it.", "At a charge of −2 the defect can capture a hole from the valence-band top, which frees 5.15 eV. Its luminescence isn't settled, since in one parabola the forces would account for under half of the relaxation within the cell (as where a bond forms or breaks, or more rarely where one k-point sets the two states' unlike orientations apart in energy). The atoms then move, by 5.8 amu^½ Å in mass-weighted distance. Any error in HSE06's gap passes into these energies. This capture is at the level (−1/−2), 5.15 eV above the valence-band top and 0.64 eV below the conduction-band bottom. That isn't among the levels above, since the state at a charge of −1 misses being stable by 0.00 eV where it comes nearest. In that state, with one unpaired electron and 40% of the atoms' spin on one N, it has 4 N at 1.82 Å, and one B atom has moved 2.4 Å away from it.", "The search stops at a charge of −2, though the defect may have room for more electrons. So a level may be missing, and the formation energy too high where the Fermi level is high.", "HSE06 often makes so wide a gap too narrow, by a few tenths of an eV or, in the widest, by over 2 eV, so levels may lie further from one edge or both than is given, and one just inside the true gap may be missed. The edges' error also passes into the formation energies of charged states, and of those with a shallow or localised carrier.", "The chemical potentials rest on energies at 0 K in r²SCAN, by our DFT code, of the elements, the host and any competing phases, each relaxed within its symmetry and searched for lower magnetic states in small cells. Those phases were picked from lists of known and predicted crystals by earlier calculations and learned potentials' estimates, so one may have been missed. Unmeasured cells that seem to be only the host with a little of the guest weren't counted."], "on HSE06": ["Our DFT code then relaxed the perfect cell and five of the defect's structures in HSE06, on the same lattice. The perfect cell's atoms hardly moved. The valence-band top is the perfect cell's highest level, moved by HSE06's step from its k-point to the true top, and the gap of 5.8 eV is HSE06's by our DFT code.", "At each structure's end our DFT code searched for a lower electronic state, with the net spin free. The atoms were held in that search, so it can miss a state that is lower only once they have moved. For the states that count it found none more than 0.03 eV lower.", "With r²SCAN, VASP also relaxed the states that are stable or nearly so in a larger supercell, of 280 atoms whose images lie 13.0 Å apart, and corrected them likewise. That changed their energies by −0.22 eV at +2, −0.25 eV at +1, −0.59 eV at 0, −0.54 eV at −1 and −0.69 eV at −2. HSE06 wasn't run in that cell, and its energies at those charges are given the same changes. A still larger cell might move a level by up to as much again, either way. Any other charge takes the change of the nearest one that was repeated.", "As the Fermi level rises through the gap, the defect's charge goes from +2 to 0, then −2. (+2/0) lies 2.62 eV above the valence-band top and 3.17 eV below the conduction-band bottom. It takes more than one electron at once (negative U), and there the charge +1 lies 0.89 eV higher. (0/−2) lies 5.02 eV above the valence-band top and 0.77 eV below the conduction-band bottom. It takes more than one electron at once (negative U), and there the charge −1 lies 0.12 eV higher.", "Counting from the valence-band top, the study from r²SCAN's energies, in the same gap, has (+2/0) at 2.71 eV; (0/−2) at 5.15 eV.", "At a charge of +2, it has 4 N at 1.74 to 1.92 Å and 1 B at 2.03 Å, and one B atom has moved 1.8 Å away from it. At a charge of 0, it has 4 N at 1.83 Å, and one B atom has moved 2.8 Å away from it. At a charge of −2, it has 4 N at 1.82 to 1.85 Å, and one B atom has moved 2.7 Å away from it.", "The defect's own relaxation in HSE06 gained 0.01 eV at +2, 0.02 eV at +1, 0.01 eV at 0, 0.01 eV at −1 and 0.02 eV at −2.", "The following capture's numbers are only for information, and aren't settled, since one of its two states isn't counted as stable. At a charge of −2 the defect can capture a hole from the valence-band top, which frees 4.90 eV. Its luminescence isn't settled, since in one parabola the forces would account for under half of the relaxation within the cell (as where a bond forms or breaks, or more rarely where one k-point sets the two states' unlike orientations apart in energy), so these numbers are only for information. The atoms then move, by 5.8 amu^½ Å in mass-weighted distance, and give 1.62 eV to phonons, so the emission peaks at 3.28 eV. Of that relaxation, 0.09 eV is the correction for the cell's size, mostly for the ions' polarisation beyond it. The motion and its forces are only those within the cell. By the forces that set off that motion, the phonons' mean energy is 89 meV, and so the Huang–Rhys factor is 18. That makes the band 0.90 eV wide at half its height in the cold, and 0.92 eV at 300 K. The two states' parabolas cross 1.7 eV up, which is the classical barrier to capture without light. Any error in HSE06's gap passes into these energies. This capture is at the level (−1/−2), 4.90 eV above the valence-band top and 0.89 eV below the conduction-band bottom. That isn't among the levels above, since the state at a charge of −1 misses being stable by 0.12 eV where it comes nearest. In that state, with one unpaired electron and 38% of the atoms' spin on one N, it has 4 N at 1.82 Å, and one B atom has moved 2.4 Å away from it.", "The search stops at a charge of −2, though the defect may have room for more electrons. So a level may be missing where the Fermi level is high.", "HSE06 often makes so wide a gap too narrow, by a few tenths of an eV or, in the widest, by over 2 eV, so levels may lie further from one edge or both than is given, and one just inside the true gap may be missed."], "on DD-RSH-CAM": ["Our DFT code then relaxed the perfect cell and five of the defect's structures in DD-RSH-CAM, on the same lattice. The perfect cell's atoms hardly moved. The valence-band top is the perfect cell's highest level, moved by DD-RSH-CAM's step from its k-point to the true top, and the gap of 6.5 eV is DD-RSH-CAM's by our DFT code. DD-RSH-CAM's share of exact exchange falls from 100% at short range to 22% at long range, which is the inverse of the crystal's electronic permittivity, and is half way between at 0.3 Å.", "At each structure's end our DFT code searched for a lower electronic state, with the net spin free. The atoms were held in that search, so it can miss a state that is lower only once they have moved. For the states that count it found none more than 0.03 eV lower.", "With r²SCAN, VASP also relaxed the states that are stable or nearly so in a larger supercell, of 280 atoms whose images lie 13.0 Å apart, and corrected them likewise. That changed their energies by −0.22 eV at +2, −0.25 eV at +1, −0.59 eV at 0, −0.54 eV at −1 and −0.69 eV at −2. DD-RSH-CAM wasn't run in that cell, and its energies at those charges are given the same changes. A still larger cell might move a level by up to as much again, either way. Any other charge takes the change of the nearest one that was repeated.", "As the Fermi level rises through the gap, the defect's charge goes from +2 to 0, then −2. (+2/0) lies 3.08 eV above the valence-band top and 3.46 eV below the conduction-band bottom. It takes more than one electron at once (negative U), and there the charge +1 lies 0.97 eV higher. (0/−2) lies 5.51 eV above the valence-band top and 1.03 eV below the conduction-band bottom. It takes more than one electron at once (negative U), and there the charge −1 lies 0.10 eV higher.", "Counting from the valence-band top, the study from r²SCAN's energies, in HSE06's gap of 5.8 eV, has (+2/0) at 2.71 eV; (0/−2) at 5.15 eV. That puts (+2/0) 3.08 eV and (0/−2) 0.64 eV below HSE06's conduction-band bottom.", "At a charge of +2, it has 4 N at 1.74 to 1.92 Å and 1 B at 2.04 Å, and one B atom has moved 1.8 Å away from it. At a charge of 0, it has 4 N at 1.83 Å, and one B atom has moved 2.8 Å away from it. At a charge of −2, it has 4 N at 1.82 to 1.85 Å, and one B atom has moved 2.7 Å away from it.", "The defect's own relaxation in DD-RSH-CAM gained 0.02 eV at +2, 0.03 eV at +1, 0.03 eV at 0, 0.02 eV at −1 and 0.03 eV at −2.", "The following capture's numbers are only for information, and aren't settled, since one of its two states isn't counted as stable. At a charge of −2 the defect can capture a hole from the valence-band top, which frees 5.41 eV. Its luminescence isn't settled, since in one parabola the forces would account for under half of the relaxation within the cell (as where a bond forms or breaks, or more rarely where one k-point sets the two states' unlike orientations apart in energy), so these numbers are only for information. The atoms then move, by 5.8 amu^½ Å in mass-weighted distance, and give 1.71 eV to phonons, so the emission peaks at 3.70 eV. Of that relaxation, 0.08 eV is the correction for the cell's size, mostly for the ions' polarisation beyond it. The motion and its forces are only those within the cell. By the forces that set off that motion, the phonons' mean energy is 89 meV, and so the Huang–Rhys factor is 19. That makes the band 0.92 eV wide at half its height in the cold, and 0.95 eV at 300 K. The two states' parabolas cross 2.0 eV up, which is the classical barrier to capture without light. Any error in DD-RSH-CAM's gap passes into these energies. This capture is at the level (−1/−2), 5.41 eV above the valence-band top and 1.13 eV below the conduction-band bottom. That isn't among the levels above, since the state at a charge of −1 misses being stable by 0.10 eV where it comes nearest. In that state, with one unpaired electron and 40% of the atoms' spin on one N, it has 4 N at 1.82 Å, and one B atom has moved 2.4 Å away from it.", "The search stops at a charge of −2, though the defect may have room for more electrons. So a level may be missing where the Fermi level is high."]}, "run_times": ["HSE06 single point, with a search for lower states, in our DFT code, 2 runs (128 to 129 atoms): 197 to 674 s each on 8 vCPUs (AMD EPYC, Intel Xeon).", "HSE06 relaxation, with a search for lower states, in our DFT code, 7 runs (128 to 129 atoms): 89 to 1,091 s each on 8 vCPUs (AMD EPYC, Intel Xeon).", "HSE06 band edges of the host in our DFT code (2 atoms): 5 s on 16 vCPUs (AMD EPYC).", "DD-RSH-CAM single point, with a search for lower states, in our DFT code, 2 runs (128 to 129 atoms): 286 to 431 s each on 8 vCPUs (Intel Xeon).", "DD-RSH-CAM relaxation, with a search for lower states, in our DFT code, 7 runs (128 to 129 atoms): 183 to 1,860 s each on 8 vCPUs (AMD EPYC, Intel Xeon).", "DD-RSH-CAM band edges of the host in our DFT code (2 atoms): 8 s on 16 vCPUs (AMD EPYC).", "HSE06 single point of a reference in our DFT code (2 atoms): 49 s on 8 vCPUs (AMD EPYC).", "r²SCAN single point, with a search for lower states, in our DFT code, 4 runs (128 to 129 atoms): 42 to 142 s each on 8 vCPUs (AMD EPYC, Intel Xeon).", "r²SCAN single point of a reference in our DFT code (2 atoms): 8 s on 8 vCPUs (AMD EPYC).", "G₀W₀ of the host in our DFT code (2 atoms): 7 s on 16 vCPUs (AMD EPYC).", "G₀W₀ of a doped supercell in our DFT code, 3 runs (129 atoms): 59 to 107 s each on 16 vCPUs (AMD EPYC, Intel Xeon)."]}